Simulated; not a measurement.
{"formula": "Rh4In3Ga", "space_group": "P4/mmm", "property": "optical response and colour of a metal", "method": {"name": "r²SCAN", "program": "dft", "known_error": "In our tests on 21 metals, its reflectance near 633 nm missed the measured one by 4 percentage points in the median, but by 19 to 28 in copper, TiN and AuAl₂, and in an earlier test by 38 in VN."}, "notes": ["The spectrum is that of independent particles, without local fields or spin–orbit coupling. The free electrons' damping isn't calculated, but taken as 0.1 eV. The transitions between bands are smeared by 0.1 eV, and their lifetimes, which would smooth peaks and dips, are left out.", "A reflectance is a flat surface's at normal incidence, and the colour is that of its mirror reflection in daylight. They and ε are means over polarisations. The film is free-standing and has that mean ε, and the sunlight is AM1.5G. The sphere is far smaller than the wavelength, and a value for a range is a mean over photon energy.", "The lowest plasmon is taken as the first energy at which ε₁ rises through zero with an ε₂ under 2, or under 5 if that zero is sharp. The strongest peak of energy loss can lie far higher. Over 8 eV ε₁ often grazes zero, so the plasmon can be many eV wide, and another zero could have counted. Its energy hasn't been tested against measurement."], "values": {"unscreened_plasma_energy_of_free_electrons_eV": 4.97, "least_unscreened_plasma_energy_over_polarisations_eV": 4.74, "polarisation_of_plasmon_and_onset": "along c", "lowest_plasmon_eV": 12.14, "interband_onset_eV": null, "reflectance_percent": {"450 nm": 45, "550 nm": 48, "633 nm": 50, "650 nm": 51}, "permittivity_at_633_nm": {"ε1": 0.47, "ε2": 14}, "interband_ε2": {"0.5 eV": 27, "0.75 eV": 35, "1 eV": 23, "1.25 eV": 19, "1.5 eV": 17, "2 eV": 14, "3 eV": 11, "5 eV": 6.8}, "colour_CIELAB": {"L*": 75, "a*": 0, "b*": 2, "C*": 2}, "sunlight_absorbed_by_an_opaque_piece_percent": 45, "daylight_through_a_10_nm_film_percent": 31, "width_of_hyperbolic_range_eV": 0.0, "absorption_of_a_small_sphere_in_water_um2_per_um3": {"400 to 700 nm": 19, "700 to 1350 nm": 6.3}, "mean_interband_ε2_from_800_to_2500_nm": 25}, "structure": {"cell": {"a": 3.071, "c": 13.34}, "sites": [["Rh", "2g", 0, 0, 0.1311], ["Rh", "2g", 0, 0, 0.3913], ["In", "1c", 0.5, 0.5, 0], ["In", "2h", 0.5, 0.5, 0.2584], ["Ga", "1d", 0.5, 0.5, 0.5]], "relaxed_in": "r²SCAN", "starting_structure": "a calculated one from the Alexandria database"}, "ground_state": {"method": "r²SCAN", "program": "dft", "energy_above_hull_meV_per_atom": 6, "magnetic_order": "none"}, "notes_on_the_results": {"notes": ["The free electrons' plasma energy is 4.97 eV (4.7 across c and 5.4 along c). The plasmon is given for light polarised along c, where the crystal conducts best. That polarisation's ε₁ first rises through zero at 3.26 eV, but with an ε₂ of 8.9 that is too damped to count as a plasmon. The lowest zero that is sharp, or has little loss, is the plasmon at 12.14 eV.", "Up to 8 eV, the mean ε₂ of the transitions between bands has local peaks of 38 at 0.7 eV and 11 at 6.7 eV. For light polarised along c, the ε₂ of the transitions between bands is already over 1 at 0.3 eV, the lowest energy that is looked at, so no onset is given. A clear window, in which it stays under 1 just above the plasmon, is looked for only where the plasmon lies under 5 eV.", "At 633 nm, by axis, ε is 3.5 + 16i across c and −5.6 + 11i along c. Depending on the polarisation, it reflects 46% across c and 57% along c, a contrast of 10 points by the unrounded values.", "Between 0.5 and 5 eV, a small sphere of it in water absorbs with its most prominent peak at 3.92 eV, where its cross-section for each volume is 46 μm² per μm³ and ε is 0.59 + 6.2i for the polarisation that absorbs most. The sphere's plasmon needs ε₁ near −3.5 and a small ε₂.", "From 0.97 eV to 2.98 eV, ε₁ is negative for one polarisation and positive for another, and that is the widest of several such stretches. But to count as hyperbolic it has to be larger in size than ε₂ in both, and no such range is 0.05 eV wide. Within that stretch it comes nearest at 2.04 eV, where ε is 3.8 + 16i across c and −3.8 + 10i along c."]}, "run_times": {"this_property": ["r²SCAN single point with independent-particle optics (8 atoms, 484 k-points, 242-point k-mesh for the optics, 121 bands, k·p interpolation between the k-points): 96 s on 4 vCPUs (AMD EPYC)."]}}